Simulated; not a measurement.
{"case": "Ti in place of Pt at the interface of PtSi(001) on Si(001)", "method": "The results below are calculated by density functional theory, and not measured. Each follows the name of its functional. The learned potential PET-MAD relaxed 263 starting structures. From its lowest and undistorted sites, r²SCAN in our DFT code (PAW, 500 eV, Gaussian smearing of 0.1 eV) relaxed 22 to 0.02 eV/Å on a shifted 2×2 k-mesh, and gave the listed sites' values on 4×4. The slab has a dipole correction. Its two ends are held, at the distance that PET-MAD's relaxation or else the clean cell gave, unless r²SCAN's stress across it was over 0.3 GPa and so reset that. HSE06, also in our DFT code, ran on the whole cell at r²SCAN's structures. Its value is its difference from r²SCAN on 2×2, added to r²SCAN's. Taking that on 2×2 with another shift instead moves the energies and shifts that are given by up to 0.02 eV. For 1 of HSE06's sites our DFT code warned that a state with a gap or unpaired electrons might lie lower, which wasn't pursued. Band edges are the bulk crystal's in the same functional, placed in the cell by the potential at its atoms. A site has spin only where a moment is given. Nothing has spin–orbit coupling.", "check_against_measurements": "This method failed its check against measurements: r²SCAN missed 14 segregation and partition energies at silicides and germanides by 0.46 eV (root mean square), against 0.28 eV for guessing zero, though nearly all of those rest on one study each and about half weren't at equilibrium. Its shifts at the lowest site missed 22 measured changes in the effective barrier, mostly at unknown densities of dopant, by 0.26 eV, against 0.29 eV for guessing no change, and had the right sign for only 11 of the 15 that were 0.1 eV or more. No measurement tested the segregation energy from the semiconductor's interior, which site is lowest, the barriers themselves, or any value in HSE06 or at the lower density.", "numerical_checks": "In 24 cases at contacts, r²SCAN single points in VASP came within 0.08 eV of our DFT code's for one segregation energy each and any shift, and a finer k-mesh moved those by up to 0.04 eV. A longer search found no lower site for that energy but for a form of Se in Si that only a dense sheet can take. A slab thinner by a fifth moved four dopants' energies at one contact by up to 0.07 eV from the semiconductor's interior and 0.13 eV from the metal's.", "limits": "This is one ordered interface at 0 K, with one dopant atom in each cell. It has no steps, dislocations, vacancies, clusters or second phases, which can dominate a real sample, and nothing tests whether so much of the dopant would dissolve.", "interface": "Calculated figures here are r²SCAN's, unless another method is named. PtSi (MnP type, space group Pnma, with a = 5.61, b = 3.61 and c = 5.95 Å before straining) is laid with its (001) face on Si(001), and its [0 1 0] direction along the semiconductor's [1 0 0]. The semiconductor has r²SCAN's own lattice, and the contact is strained to fit it, by +0.5% along that direction and −3.0% across it. That leaves it under a mean compression of 2.9 GPa, which a relaxed film lacks. That stress raises a dopant's energy inside the contact by about 0.09 eV for each 5 Å³ that it adds, and does the opposite for one that shrinks the crystal. This orientation was picked because it fits a small cell, and needn't be the one in which a real film grows. Inside the contact, atoms have relaxed 0.07 Å (root mean square) off the strained crystal's sites. The Si ends in a plane of 8 Si, with 2 bonds between those atoms. The next plane has 2 Si, and the one over it 6 Si. The bonds from the semiconductor to the contact, up to 1.2 times the sum of the covalent radii, are 10 Si–Si of 2.32 to 2.49 Å and 2 Si–Pt of 2.44 Å. The contact lacks 1 Pt, whose site 2.6 Å over the boundary is empty. The slab has 29 Å of the semiconductor under 15 Å of the contact. The contact's far face is held on the strained crystal's sites, and is bare. Hydrogen closes every bond of the semiconductor's far face. The learned potential PET-MAD searched over where each crystal ends and how the two lie, with single atoms of Pt and Si added or removed, and r²SCAN relaxed 10 of its lowest structures. The lowest of those was taken. Short anneals with that potential then found no lower arrangement of the same atoms. The search may have missed a lower structure, and kept only abrupt ones, so any mixing or further reaction of the two crystals is left out. The structure wasn't compared with a measured one.", "definitions": "The segregation energy is that of the cell with Ti on the lowest site found at the interface, less that with it on the lowest found in one side's interior, both in place of Pt. It is negative where the dopant prefers the interface, which reaches from about 2.7 Å under the boundary to 3.6 Å over it. The boundary is the height at which Si, below, meets PtSi. The energies in sites count from that lowest site at the interface. Every cell is neutral and has one dopant, so in an interior too the dopants form a sheet. Its carriers can pass to the other side, 1 to 2 nm away, so that reference isn't a bulk crystal's at a set Fermi level. The shift is the doped cell's barrier for electrons less the clean cell's, from the electrostatic potential at the deep atoms of each side, so that it includes any band bending in the first 1 to 2 nm. The barrier for holes changes by as much the other way. A barrier lies between the Fermi level and a band edge of bulk Si, and is negative where the Fermi level is in that band. Ti was also tried in place of Si or as an interstitial, with DFT only where the potential put that near the lowest. Sites that replace different atoms are compared at the chemical potentials that the crystals Si and PtSi set.", "warnings": ["There is no value at a lower density, so how far the results are from a lone dopant's is untested.", "Some of these results are doubtful; see the notes after them."], "dopant_density_in_1e14_per_cm2": 0.84, "segregation_energy_eV": {"from the interior of PtSi": {"r2SCAN": -0.9, "HSE06": -0.93}}, "electron_barrier_shift_eV": {"r2SCAN": -0.06, "HSE06": -0.12}, "lowest_site_at_the_interface": {"relaxed_in": "r2SCAN", "place": "the fourth atomic layer of PtSi", "sort": "in place of Pt", "height_over_the_boundary_A": 2.4, "neighbours": "7 Si at 2.46 to 3.20 Å and 5 Pt at 2.68 to 3.23 Å", "replaces_atom": 211}, "barriers_eV": {"r2SCAN": {"clean": {"for electrons": 0.75, "for holes": 0.03}, "doped": {"for electrons": 0.69, "for holes": 0.09}}, "HSE06": {"clean": {"for electrons": 1.0, "for holes": 0.15}, "doped": {"for electrons": 0.88, "for holes": 0.27}}}, "over_all_sorts_of_site_in_r2SCAN": {"lowest_sort": {"at the interface": "in place of Pt", "inside Si": "as an interstitial", "inside PtSi": "in place of Pt"}, "segregation_energy_eV": {"from the interior of Si": -3.26, "from the interior of PtSi": -0.9}, "electron_barrier_shift_eV": -0.06}, "sites": [{"relaxed_in": "r2SCAN", "place": "the interior of Si", "sort": "as an interstitial", "height_over_the_boundary_A": -15.6, "neighbours": "10 Si at 2.46 to 2.78 Å", "moment_muB": {"r2SCAN": 2.6}, "counts_as_the_interface": false, "energy_eV": {"r2SCAN": 3.26}, "raises_the_upper_ends_levels_against_the_lowers_by_eV": {"r2SCAN": 0.77}}, {"relaxed_in": "r2SCAN", "place": "the third atomic layer of PtSi", "sort": "in place of Pt", "height_over_the_boundary_A": 1.6, "neighbours": "6 Si at 2.52 to 2.71 Å and 2 Pt at 2.85 to 2.93 Å", "replaces_atom": 229, "moved_off_that_site_A": 0.6, "counts_as_the_interface": true, "energy_eV": {"r2SCAN": 0.58}, "electron_barrier_shift_eV": {"r2SCAN": -0.01}}, {"relaxed_in": "r2SCAN", "place": "the third atomic layer of PtSi", "sort": "in place of Pt", "height_over_the_boundary_A": 1.6, "neighbours": "6 Si at 2.52 to 2.70 Å and 2 Pt at 2.83 to 2.95 Å", "replaces_atom": 222, "moved_off_that_site_A": 0.5, "counts_as_the_interface": true, "energy_eV": {"r2SCAN": 0.65}, "electron_barrier_shift_eV": {"r2SCAN": -0.03}}, {"relaxed_in": "r2SCAN", "place": "the fourth atomic layer of PtSi", "sort": "in place of Pt", "height_over_the_boundary_A": 2.2, "neighbours": "6 Si at 2.52 to 2.83 Å and 4 Pt at 2.73 to 3.35 Å", "replaces_atom": 225, "moved_off_that_site_A": 0.6, "largest_move_of_another_atom_A": 0.6, "counts_as_the_interface": true, "energy_eV": {"r2SCAN": 0.92}, "electron_barrier_shift_eV": {"r2SCAN": -0.01}}, {"relaxed_in": "r2SCAN", "place": "the fourth atomic layer of PtSi", "sort": "in place of Pt", "height_over_the_boundary_A": 2.4, "neighbours": "7 Si at 2.46 to 3.20 Å and 5 Pt at 2.68 to 3.23 Å", "replaces_atom": 211, "counts_as_the_interface": true, "energy_eV": {"r2SCAN": 0.0, "HSE06": 0.0}, "electron_barrier_shift_eV": {"r2SCAN": -0.06, "HSE06": -0.12}}, {"relaxed_in": "r2SCAN", "place": "the interior of PtSi", "sort": "in place of Pt", "height_over_the_boundary_A": 7.7, "neighbours": "6 Si at 2.44 to 2.64 Å and 5 Pt at 2.72 to 3.37 Å", "replaces_atom": 263, "counts_as_the_interface": false, "energy_eV": {"r2SCAN": 1.0}}, {"relaxed_in": "r2SCAN", "place": "the interior of PtSi", "sort": "in place of Pt", "height_over_the_boundary_A": 8.6, "neighbours": "6 Si at 2.46 to 2.65 Å and 5 Pt at 2.69 to 3.31 Å", "replaces_atom": 253, "counts_as_the_interface": false, "energy_eV": {"r2SCAN": 0.9, "HSE06": 0.93}}], "change_in_an_electrons_potential_energy": {"about": "In r²SCAN, with the dopant on that lowest site: the median over the other atoms in slices of 4 Å, against the deep atoms of Si.", "height_over_the_boundary_A": [-29, -27, -22, -18, -14, -10, -6, -2, 2, 6, 10, 14], "eV": [0.0, 0.0, 0.0, 0.0, 0.0, -0.01, -0.01, -0.02, 0.0, 0.05, 0.06, 0.06]}, "structures": {"about": "Cartesian positions in Å, both relaxed in r²SCAN. The doped one has the lowest site at the interface, and began from PET-MAD's relaxed structure. Atoms count from 1.", "cell": [[7.6993, 7.6993, 0.0], [-7.6993, 7.6993, 0.0], [0.0, 0.0, 58.7705]], "boundary_z": 37.02, "held_atoms": [1, 2, 9, 10, 17, 18, 25, 26, 33, 34, 41, 42, 49, 50, 57, 58, 65, 66, 67, 68, 69, 70, 71, 72, 73, 74, 75, 76, 77, 78, 79, 80, 245, 246, 247, 248, 258, 259, 260, 261, 271, 272, 273, 274, 284, 285, 286, 287, 297, 298, 299, 300, 310, 311, 312, 313], "clean": ["Si 7.388 7.701 7.873", "Si 0.037 1.927 9.159", "Si -5.742 5.777 10.518", "Si -5.779 7.702 11.878", "Si 3.845 11.553 13.239", "Si -3.850 5.779 14.600", "Si -1.925 1.930 15.961", "Si -1.925 3.855 17.322", "Si -0.311 3.851 7.873", "Si 0.037 5.776 9.159", "Si -5.742 9.627 10.518", "Si 1.921 3.853 11.878", "Si -3.854 7.703 13.239", "Si -3.850 9.629 14.600", "Si -1.925 5.780 15.960", "Si -1.925 7.705 17.322", "Si 3.539 11.551 7.873", "Si -3.813 5.776 9.159", "Si -1.892 1.928 10.518", "Si -1.929 3.853 11.878", "Si 7.695 7.703 13.239", "Si -0.001 1.929 14.599", "Si -5.775 5.780 15.960", "Si -5.775 7.705 17.321", "Si -4.161 7.701 7.873", "Si -3.813 9.626 9.159", "Si -1.892 5.777 10.518", "Si -1.929 7.702 11.878", "Si -0.004 3.854 13.239", "Si 0.000 5.779 14.599", "Si 1.924 1.930 15.960", "Si 1.924 3.855 17.322", "Si 3.538 3.851 7.873", "Si 3.886 5.776 9.159", "Si -1.892 9.627 10.518", "Si -1.929 11.552 11.878", "Si -0.004 7.703 13.239", "Si -0.001 9.629 14.599", "Si 1.924 5.780 15.961", "Si 1.924 7.705 17.322", "Si 3.538 7.701 7.873", "Si 3.886 9.626 9.159", "Si -1.892 13.477 10.518", "Si 5.770 7.702 11.878", "Si -0.004 11.553 13.239", "Si -0.001 13.478 14.599", "Si 1.924 9.629 15.960", "Si 1.924 11.555 17.322", "Si -0.311 7.701 7.873", "Si 0.037 9.626 9.159", "Si 1.957 5.777 10.518", "Si 1.921 7.703 11.878", "Si 3.845 3.854 13.239", "Si 3.849 5.779 14.600", "Si -1.925 9.629 15.961", "Si -1.925 11.555 17.322", "Si -0.311 11.551 7.873", "Si 0.037 13.476 9.159", "Si 1.957 9.627 10.518", "Si 1.921 11.552 11.878", "Si 3.845 7.703 13.239", "Si 3.849 9.629 14.600", "Si 5.774 5.780 15.960", "Si 5.774 7.705 17.322", "H 5.915 7.701 7.670", "H -7.444 7.701 6.500", "H 0.256 3.851 6.500", "H -1.784 3.851 7.670", "H -3.594 3.851 6.500", "H 2.065 11.551 7.670", "H -3.594 7.701 6.500", "H -5.634 7.701 7.670", "H 2.065 3.851 7.670", "H -3.594 11.551 6.500", "H 4.105 7.701 6.500", "H 2.065 7.701 7.670", "H 0.256 7.701 6.500", "H -1.784 7.701 7.670", "H 0.256 11.551 6.500", "H -1.784 11.551 7.670", "Si 0.000 0.006 18.683", "Si 0.000 1.931 20.044", "Si -5.773 5.782 21.406", "Si -5.771 7.707 22.766", "Si -3.847 3.858 24.129", "Si -3.846 5.784 25.489", "Si -1.915 1.934 26.848", "Si -1.909 3.861 28.206", "Si 0.001 15.401 29.560", "Si 0.000 3.856 18.683", "Si 0.001 5.781 20.044", "Si 1.926 1.932 21.404", "Si 1.927 3.857 22.764", "Si -3.847 7.709 24.129", "Si -3.844 9.634 25.490", "Si -1.916 5.784 26.846", "Si -1.918 7.703 28.215", "Si 0.007 3.853 29.586", "Si -3.850 3.856 18.682", "Si -3.849 5.780 20.043", "Si -1.924 1.932 21.406", "Si -1.923 3.858 22.767", "Si 0.003 0.008 24.125", "Si 0.005 1.933 25.485", "Si -5.773 5.782 26.847", "Si -5.772 7.709 28.203", "Si 3.857 11.541 29.546", "Si -3.850 7.705 18.682", "Si -3.849 9.631 20.043", "Si -1.925 5.781 21.404", "Si -1.924 7.706 22.765", "Si 0.003 3.859 24.126", "Si 0.006 5.784 25.487", "Si 1.930 1.936 26.847", "Si 1.927 3.855 28.216", "Si -3.851 7.690 29.564", "Si 3.850 3.856 18.683", "Si 3.850 5.782 20.043", "Si -1.925 9.632 21.405", "Si -1.925 11.558 22.765", "Si 0.000 7.708 24.125", "Si -0.004 9.632 25.486", "Si 1.925 5.785 26.858", "Si 1.925 7.717 28.214", "Si 3.853 3.867 29.574", "Si 3.849 7.706 18.683", "Si 3.850 9.631 20.044", "Si 5.774 5.783 21.405", "Si 5.774 7.708 22.768", "Si -0.002 11.558 24.127", "Si 0.000 13.483 25.488", "Si 1.916 9.636 26.847", "Si 1.917 11.558 28.210", "Si 3.849 7.732 29.575", "Si 0.000 7.706 18.683", "Si 0.000 9.631 20.044", "Si 1.926 5.783 21.405", "Si 1.926 7.709 22.766", "Si 3.850 3.858 24.127", "Si 3.846 5.782 25.489", "Si -1.922 9.635 26.859", "Si -1.921 11.568 28.214", "Si 0.005 7.715 29.582", "Si 0.000 11.556 18.683", "Si 0.001 13.481 20.045", "Si 1.926 9.633 21.405", "Si 1.926 11.557 22.768", "Si 3.849 7.710 24.131", "Si 3.851 9.636 25.495", "Si 5.770 5.785 26.845", "Si 5.772 7.707 28.208", "Si -0.003 11.584 29.586", "Si -0.026 1.907 30.930", "Si 1.952 13.450 32.328", "Si -5.702 7.692 33.640", "Si -3.805 3.866 35.079", "Si -3.688 5.878 36.308", "Si 0.020 5.785 30.943", "Si -5.782 9.588 32.236", "Si 1.932 3.808 33.561", "Si -3.766 7.810 35.014", "Si -3.224 9.709 36.348", "Si -3.864 5.743 30.907", "Si 5.778 9.621 32.353", "Si -1.896 3.865 33.688", "Si -7.620 7.648 34.977", "Si 0.213 1.956 36.176", "Si -3.842 9.621 30.907", "Si -1.943 5.735 32.245", "Si -1.926 7.652 33.565", "Si 0.083 3.948 34.993", "Si 0.628 5.841 36.339", "Si 3.851 5.810 30.923", "Si -1.924 9.634 32.275", "Si -1.957 11.607 33.585", "Si -0.029 7.664 34.933", "Si -0.787 9.536 36.165", "Si 3.867 9.655 30.955", "Si 5.760 5.849 32.297", "Si 5.735 7.719 33.777", "Si -0.129 11.524 35.057", "Si -0.045 13.456 36.441", "Si 0.006 9.655 30.932", "Si 1.953 5.812 32.312", "Si 1.931 7.794 33.654", "Si 3.827 3.830 34.933", "Si 3.072 5.700 36.180", "Si 0.013 13.511 30.965", "Si 1.931 9.691 32.297", "Si 1.902 11.555 33.764", "Si 3.755 7.747 35.186", "Si 3.790 9.749 36.647", "Pt 0.093 6.270 38.673", "Pt 3.129 5.503 41.977", "Pt -2.775 11.153 42.594", "Pt 1.738 3.977 39.508", "Si 2.109 6.350 39.981", "Si 3.740 4.859 38.265", "Si -4.591 10.529 41.111", "Pt -3.806 10.092 38.690", "Pt -0.753 9.310 41.949", "Pt 1.087 7.320 42.585", "Pt -2.132 7.778 39.494", "Si -1.748 10.164 39.949", "Si -0.088 8.738 38.258", "Si -0.755 6.728 41.108", "Si 6.038 9.318 37.501", "Pt -2.739 3.463 39.058", "Pt 0.606 2.972 42.001", "Pt -5.290 8.627 42.569", "Pt -0.483 1.854 39.667", "Si -0.611 4.237 40.066", "Si 1.564 1.822 38.108", "Si -7.222 8.011 41.266", "Si 2.033 13.358 37.536", "Pt -6.547 7.315 39.065", "Pt -3.389 6.690 41.875", "Pt -1.451 4.789 42.484", "Si -4.453 7.938 39.997", "Si -2.215 5.683 38.151", "Si -3.489 4.249 41.149", "Pt 2.264 8.470 38.983", "Pt 5.771 8.152 41.946", "Pt -0.234 13.695 42.609", "Pt 4.494 6.758 39.697", "Si 4.357 9.133 40.195", "Si 6.459 7.060 38.195", "Si -2.095 13.064 41.233", "Pt -1.598 12.302 38.996", "Pt 1.892 11.986 41.955", "Pt 3.638 9.868 42.587", "Pt 0.654 10.643 39.713", "Si 0.496 13.011 40.188", "Si 2.595 11.126 38.342", "Si 1.773 9.237 41.227", "Si 1.165 4.891 43.258", "Pt -0.154 6.008 44.914", "Pt 3.211 5.586 47.955", "Pt -2.737 11.175 48.561", "Pt 1.944 4.250 45.627", "Si 1.220 4.907 49.340", "Si 1.852 6.658 46.273", "Si 3.841 4.803 44.258", "Si -4.641 10.587 47.260", "Pt -0.097 6.026 50.924", "Pt 1.828 4.101 51.614", "Si 1.853 6.643 52.270", "Si 3.778 4.718 50.268", "Si -2.737 8.671 43.203", "Pt -3.993 9.844 44.934", "Pt -0.635 9.436 47.956", "Pt 1.109 7.326 48.557", "Pt -1.909 8.081 45.610", "Si -2.631 8.755 49.337", "Si -2.002 10.489 46.275", "Si -0.016 8.648 44.250", "Si -0.800 6.741 47.256", "Pt -3.946 9.876 50.924", "Pt -2.021 7.951 51.614", "Si -1.996 10.492 52.270", "Si -0.071 8.567 50.268", "Si -1.404 2.366 43.216", "Pt -2.714 3.455 44.885", "Pt 0.645 3.017 47.959", "Pt -5.308 8.605 48.561", "Pt -0.613 1.698 45.609", "Si -1.346 2.341 49.339", "Si -0.722 4.101 46.263", "Si 1.294 2.256 44.241", "Si -7.219 8.039 47.262", "Pt -2.663 3.460 50.924", "Pt -0.738 1.535 51.614", "Si -0.713 4.076 52.270", "Si 1.212 2.151 50.268", "Si -5.297 6.191 43.237", "Pt -6.585 7.283 44.915", "Pt -3.208 6.861 47.957", "Pt -1.457 4.755 48.557", "Pt -4.468 5.541 45.592", "Si -5.197 6.188 49.341", "Si -4.574 7.943 46.271", "Si -2.571 6.098 44.188", "Si -3.363 4.194 47.247", "Pt -6.513 7.309 50.924", "Pt -4.588 5.385 51.614", "Si -4.563 7.926 52.270", "Si -2.638 6.001 50.268", "Si 3.737 7.454 43.221", "Pt 2.404 8.555 44.925", "Pt 5.777 8.159 47.954", "Pt -0.178 13.740 48.551", "Pt 4.525 6.826 45.604", "Si 3.786 7.479 49.333", "Si 4.422 9.238 46.248", "Si 6.399 7.413 44.230", "Si -2.083 13.161 47.250", "Pt 2.470 8.593 50.924", "Pt 4.395 6.668 51.614", "Si 4.420 9.209 52.270", "Si 6.345 7.284 50.268", "Si -0.152 11.267 43.215", "Pt -1.460 12.380 44.933", "Pt 1.931 12.009 47.949", "Pt 3.676 9.900 48.542", "Pt 0.671 10.666 45.599", "Si -0.060 11.325 49.337", "Si 0.550 13.070 46.258", "Si 2.553 11.247 44.225", "Si 1.770 9.313 47.250", "Pt -1.380 12.442 50.924", "Pt 0.545 10.517 51.614", "Si 0.570 13.059 52.270", "Si 2.495 11.134 50.268"], "doped": ["Si 7.388 7.701 7.903", "Si 0.037 1.927 9.188", "Si -5.743 5.775 10.546", "Si -5.787 7.699 11.904", "Si 3.835 11.548 13.263", "Si -3.865 5.773 14.623", "Si -1.942 1.922 15.982", "Si -1.947 3.847 17.342", "Si -0.311 3.851 7.903", "Si 0.037 5.776 9.188", "Si -5.743 9.625 10.546", "Si 1.912 3.850 11.904", "Si -3.864 7.698 13.263", "Si -3.865 9.623 14.623", "Si -1.942 5.772 15.982", "Si -1.947 7.696 17.342", "Si 3.539 11.551 7.903", "Si -3.813 5.776 9.188", "Si -1.894 1.925 10.546", "Si -1.938 3.850 11.904", "Si 7.685 7.698 13.263", "Si -0.016 1.923 14.623", "Si -5.792 5.772 15.982", "Si -5.797 7.696 17.342", "Si -4.161 7.701 7.903", "Si -3.813 9.626 9.188", "Si -1.894 5.775 10.546", "Si -1.937 7.699 11.904", "Si -0.014 3.849 13.263", "Si -0.016 5.773 14.623", "Si 1.908 1.922 15.982", "Si 1.903 3.847 17.342", "Si 3.538 3.851 7.903", "Si 3.886 5.776 9.188", "Si -1.894 9.625 10.546", "Si -1.937 11.549 11.904", "Si -0.014 7.698 13.263", "Si -0.016 9.623 14.623", "Si 1.908 5.772 15.982", "Si 1.903 7.696 17.342", "Si 3.538 7.701 7.903", "Si 3.886 9.626 9.188", "Si -1.894 13.474 10.546", "Si 5.762 7.699 11.904", "Si -0.014 11.548 13.263", "Si -0.016 13.472 14.623", "Si 1.907 9.622 15.982", "Si 1.903 11.546 17.342", "Si -0.311 7.701 7.903", "Si 0.037 9.626 9.188", "Si 1.956 5.775 10.546", "Si 1.912 7.699 11.904", "Si 3.835 3.849 13.263", "Si 3.834 5.773 14.623", "Si -1.942 9.622 15.983", "Si -1.947 11.546 17.342", "Si -0.311 11.551 7.903", "Si 0.037 13.476 9.188", "Si 1.956 9.625 10.546", "Si 1.912 11.549 11.904", "Si 3.835 7.698 13.263", "Si 3.834 9.623 14.623", "Si 5.757 5.772 15.982", "Si 5.752 7.696 17.342", "H 5.915 7.701 7.700", "H -7.444 7.701 6.530", "H 0.256 3.851 6.530", "H -1.784 3.851 7.700", "H -3.594 3.851 6.530", "H 2.065 11.551 7.700", "H -3.594 7.701 6.530", "H -5.634 7.701 7.700", "H 2.065 3.851 7.700", "H -3.594 11.551 6.530", "H 4.105 7.701 6.530", "H 2.065 7.701 7.700", "H 0.256 7.701 6.530", "H -1.784 7.701 7.700", "H 0.256 11.551 6.530", "H -1.784 11.551 7.700", "Si -0.024 -0.004 18.701", "Si -0.029 1.920 20.061", "Si -5.804 5.769 21.422", "Si -5.808 7.694 22.781", "Si -3.885 3.842 24.142", "Si -3.888 5.768 25.500", "Si -1.966 1.914 26.857", "Si -1.968 3.840 28.211", "Si -0.050 15.381 29.564", "Si -0.024 3.845 18.702", "Si -0.028 5.770 20.061", "Si 1.895 1.919 21.420", "Si 1.890 3.843 22.779", "Si -3.884 7.693 24.140", "Si -3.886 9.618 25.500", "Si -1.961 5.767 26.856", "Si -1.969 7.685 28.225", "Si -0.051 3.821 29.577", "Si -3.873 3.845 18.701", "Si -3.878 5.769 20.061", "Si -1.954 1.919 21.422", "Si -1.959 3.844 22.782", "Si -0.035 -0.007 24.140", "Si -0.038 1.917 25.500", "Si -5.814 5.766 26.859", "Si -5.817 7.691 28.216", "Si 3.804 11.530 29.564", "Si -3.873 7.695 18.702", "Si -3.878 9.620 20.061", "Si -1.955 5.768 21.421", "Si -1.959 7.692 22.779", "Si -0.034 3.843 24.141", "Si -0.036 5.768 25.500", "Si 1.889 1.916 26.857", "Si 1.881 3.835 28.224", "Si -3.897 7.673 29.582", "Si 3.826 3.846 18.702", "Si 3.821 5.770 20.061", "Si -1.954 9.619 21.421", "Si -1.960 11.544 22.780", "Si -0.036 7.692 24.138", "Si -0.046 9.615 25.498", "Si 1.883 5.766 26.868", "Si 1.876 7.697 28.225", "Si 3.809 3.845 29.580", "Si 3.826 7.696 18.702", "Si 3.822 9.620 20.062", "Si 5.744 5.770 21.421", "Si 5.739 7.693 22.783", "Si -0.038 11.543 24.142", "Si -0.041 13.468 25.502", "Si 1.874 9.616 26.858", "Si 1.873 11.539 28.218", "Si 3.797 7.713 29.589", "Si -0.024 7.695 18.702", "Si -0.028 9.620 20.061", "Si 1.895 5.769 21.421", "Si 1.890 7.694 22.779", "Si 3.813 3.842 24.139", "Si 3.803 5.766 25.498", "Si -1.966 9.615 26.867", "Si -1.969 11.549 28.218", "Si -0.048 7.690 29.590", "Si -0.024 11.545 18.702", "Si -0.028 13.470 20.062", "Si 1.895 9.620 21.421", "Si 1.890 11.543 22.783", "Si 3.810 7.693 24.141", "Si 3.806 9.616 25.502", "Si 5.725 5.768 26.855", "Si 5.720 7.689 28.218", "Si -0.050 11.563 29.585", "Si -0.078 1.886 30.933", "Si 1.882 13.452 32.351", "Si -5.769 7.699 33.678", "Si -3.897 3.811 35.102", "Si -3.705 5.844 36.322", "Si -0.056 5.743 30.930", "Si -5.838 9.568 32.243", "Si 1.860 3.774 33.578", "Si -3.809 7.770 35.024", "Si -3.219 9.675 36.324", "Si -3.924 5.731 30.934", "Si 5.730 9.604 32.360", "Si -1.966 3.829 33.724", "Si -7.690 7.685 35.037", "Si 0.170 1.985 36.303", "Si -3.889 9.606 30.924", "Si -1.999 5.701 32.268", "Si -1.973 7.628 33.572", "Si 0.017 3.939 35.037", "Si 0.608 5.838 36.341", "Si 3.797 5.784 30.929", "Si -1.966 9.615 32.288", "Si -2.007 11.594 33.593", "Si -0.065 7.645 34.926", "Si -0.784 9.521 36.168", "Si 3.815 9.640 30.966", "Si 5.718 5.826 32.293", "Si 5.692 7.693 33.765", "Si -0.185 11.533 35.077", "Si -0.025 13.473 36.457", "Si -0.048 9.637 30.929", "Si 1.872 5.754 32.282", "Si 1.844 7.732 33.578", "Si 3.773 3.786 34.927", "Si 3.047 5.658 36.163", "Si -0.037 13.489 30.962", "Si 1.871 9.678 32.295", "Si 1.834 11.549 33.768", "Si 3.662 7.660 35.060", "Si 3.596 9.545 36.523", "Pt 0.125 6.292 38.669", "Pt 3.126 5.528 41.939", "Pt -2.767 11.182 42.585", "Pt 1.751 3.948 39.506", "Si 2.202 6.361 39.876", "Si 3.780 4.881 38.261", "Si -4.562 10.515 41.097", "Pt -3.720 10.123 38.664", "Pt -0.737 9.338 41.961", "Pt 1.101 7.337 42.603", "Pt -2.074 7.801 39.530", "Si -1.664 10.168 39.926", "Si -0.034 8.759 38.263", "Si -0.706 6.712 41.124", "Si 5.756 9.500 37.372", "Pt -2.603 3.519 39.129", "Pt 0.566 2.916 41.937", "Pt -5.249 8.646 42.597", "Ti -0.557 1.685 39.406", "Si -0.547 4.282 40.137", "Si 1.732 1.850 38.076", "Si -7.208 8.057 41.339", "Si 2.035 13.369 37.578", "Pt -6.497 7.377 39.143", "Pt -3.339 6.711 41.922", "Pt -1.415 4.805 42.560", "Si -4.386 7.926 40.050", "Si -2.211 5.719 38.155", "Si -3.449 4.304 41.189", "Pt 2.359 8.553 38.916", "Pt 5.784 8.133 41.957", "Pt -0.187 13.716 42.614", "Pt 4.576 6.829 39.669", "Si 4.384 9.196 40.232", "Si 6.526 7.091 38.207", "Si -2.065 13.085 41.236", "Pt -1.555 12.331 39.008", "Pt 1.924 11.988 41.981", "Pt 3.666 9.873 42.591", "Pt 0.716 10.670 39.739", "Si 0.558 13.027 40.206", "Si 2.712 11.143 38.382", "Si 1.807 9.209 41.218", "Si 1.171 4.878 43.236", "Pt -0.131 6.015 44.935", "Pt 3.228 5.598 47.961", "Pt -2.731 11.180 48.560", "Pt 1.960 4.258 45.626", "Si 1.232 4.915 49.341", "Si 1.867 6.669 46.279", "Si 3.854 4.812 44.253", "Si -4.632 10.592 47.261", "Pt -0.097 6.026 50.924", "Pt 1.828 4.101 51.614", "Si 1.853 6.643 52.271", "Si 3.778 4.718 50.268", "Si -2.700 8.699 43.233", "Pt -3.980 9.862 44.938", "Pt -0.620 9.449 47.959", "Pt 1.119 7.328 48.564", "Pt -1.888 8.105 45.629", "Si -2.617 8.765 49.340", "Si -1.986 10.514 46.276", "Si 0.004 8.666 44.266", "Si -0.784 6.743 47.263", "Pt -3.946 9.876 50.924", "Pt -2.021 7.951 51.614", "Si -1.996 10.492 52.271", "Si -0.071 8.567 50.268", "Si -1.405 2.363 43.223", "Pt -2.705 3.455 44.901", "Pt 0.665 3.029 47.957", "Pt -5.302 8.605 48.566", "Pt -0.596 1.707 45.599", "Si -1.335 2.347 49.339", "Si -0.708 4.109 46.274", "Si 1.303 2.281 44.231", "Si -7.209 8.047 47.262", "Pt -2.663 3.460 50.924", "Pt -0.738 1.535 51.614", "Si -0.713 4.076 52.271", "Si 1.212 2.151 50.268", "Si -5.262 6.198 43.258", "Pt -6.561 7.295 44.924", "Pt -3.187 6.874 47.962", "Pt -1.450 4.754 48.563", "Pt -4.448 5.553 45.609", "Si -5.184 6.195 49.341", "Si -4.558 7.957 46.280", "Si -2.548 6.123 44.230", "Si -3.354 4.192 47.258", "Pt -6.513 7.309 50.924", "Pt -4.588 5.385 51.614", "Si -4.563 7.926 52.271", "Si -2.638 6.001 50.268", "Si 3.728 7.448 43.229", "Pt 2.419 8.569 44.931", "Pt 5.792 8.170 47.948", "Pt -0.171 13.746 48.555", "Pt 4.532 6.830 45.609", "Si 3.802 7.487 49.337", "Si 4.428 9.244 46.260", "Si 6.414 7.413 44.245", "Si -2.072 13.168 47.253", "Pt 2.470 8.593 50.924", "Pt 4.395 6.668 51.614", "Si 4.420 9.209 52.271", "Si 6.345 7.284 50.268", "Si -0.131 11.277 43.232", "Pt -1.435 12.408 44.926", "Pt 1.944 12.019 47.951", "Pt 3.680 9.898 48.553", "Pt 0.686 10.683 45.612", "Si -0.048 11.335 49.338", "Si 0.569 13.086 46.266", "Si 2.574 11.252 44.246", "Si 1.779 9.319 47.256", "Pt -1.380 12.442 50.924", "Pt 0.545 10.517 51.614", "Si 0.570 13.059 52.271", "Si 2.495 11.134 50.268"]}, "notes_on_the_results": {"warnings": ["In r²SCAN the Fermi level of the clean cell lies at or past a band edge of Si. Carriers then limit the shift, which depends on the method's gap and the slab's thickness."]}, "run_times": ["r²SCAN relaxation in our DFT code, 25 runs (313 to 314 atoms): 439 to 1,383 s each on 16 vCPUs (AMD EPYC, Intel Xeon).", "search of the dopant's sites with the learned potential PET-MAD (313 atoms): 2,114 s on 16 vCPUs (AMD EPYC).", "r²SCAN single point in our DFT code, 8 runs (2 to 313 atoms): 3 to 500 s each on 16 vCPUs (AMD EPYC).", "r²SCAN single point in our DFT code, 8 runs (313 to 314 atoms): 373 to 671 s each on 32 vCPUs (AMD EPYC).", "r²SCAN relaxation in our DFT code (314 atoms): 692 s on 32 vCPUs (AMD EPYC).", "run in our DFT code that needed a larger machine (314 atoms): 738 s on 60 vCPUs (Intel Xeon).", "r²SCAN single point in our DFT code (314 atoms): 757 s on 60 vCPUs (Intel Xeon).", "HSE06 single point in our DFT code, 6 runs (313 atoms): 331 to 670 s each on 60 vCPUs (AMD EPYC, Intel Xeon).", "r²SCAN band edges of a bulk crystal in our DFT code, 2 runs (2 atoms): 5 s each on 16 vCPUs (AMD EPYC).", "HSE06 band edges of a bulk crystal in our DFT code (2 atoms): 7 s on 16 vCPUs (AMD EPYC)."]}